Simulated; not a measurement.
{"material": "amorphous Si₆₄Ca₂₈B₈ oxide", "family": "silicate glasses and oxynitrides", "design": {"base": "Si", "second": "B", "second_percent": 8, "third": "Ca", "third_percent": 28, "fourth": null, "fourth_percent": 0, "nitrogen": 0}, "nominal_atomic_percent": {"B": 2.99, "Ca": 10.45, "O": 62.69, "Si": 23.88}, "method": "One cell of this glass, which learned potentials quenched from the melt and DFT then relaxed. One cell's values scatter about the glass's. Springs kept the hot anions from pairing. So fast a quench leaves more disorder than a real glass has, and the composition may really crystallise or unmix. VASP then calculated the cells in r²SCAN+rVV10 at one k-point, without spin. A cell counts as relaxed if no force is over 0.15 eV/Å. A learned potential proposes how the ions follow a strain or a field, and directions in which it slides are pinned. That can leave one cell's modulus a fifth too high. The moduli are Voigt's averages, an upper bound. Neighbours are counted within 1.32 times the cation's usual distance to its three nearest anions, and their means are over the cations. The mean bond length averages each kind of bond's median. The formation energy is from the elements' crystals and molecules, whose runs had their own cutoff and k-meshes, with no correction. The electrons' responses are plain r²SCAN's. The spectrum is of independent electrons on a finer mesh, with the empty bands raised by HSE06's shift. Tauc's line is fitted where α is 30,000 to 200,000 per cm, and no gap is given where it ends well below the cells' lowest transitions. The index is at 633 nm, from ε∞ in a finite field, with that spectrum's dispersion.", "check_against_measurements": {"summary": "Against measurements on dense films and bulk glasses of oxides and oxynitrides, this method's mean error, and its root-mean-square error in a change, were: density 1% low and 5% (45 cases); Young's modulus 18% low and 21% (29 cases); index 1% high and 3% (34 cases); dielectric constant κ 3% low and 37% (76 cases); Tauc gap 13% low and 23% (31 cases, and 1 with no value). Over amorphous materials of all sorts, they were 1% high and 2% for 50 bond lengths, and 1% high and 13% for 53 coordination numbers. No formation energy or thermal conductivity was compared.", "properties": {"density": {"bar": "met", "least_change_taken_as_resolved": "12%"}, "Young's modulus": {"bar": "missed, with an error in a change of 21% (23% among films), against a bar of 11% and 64% for predicting no change", "least_change_taken_as_resolved": "26%"}, "refractive index": {"bar": "missed, with an error in a change of 4.1% among films, against a bar of 3.5% and 19% for predicting no change", "least_change_taken_as_resolved": "7%"}, "dielectric constant κ": {"bar": "missed, with an error in a change of 37% (45% among films), against a bar of 15% and 90% for predicting no change", "least_change_taken_as_resolved": "45%"}, "Tauc gap": {"bar": "missed, with an error in a change of 23%, against a bar of 9% and 39% for predicting no change", "least_change_taken_as_resolved": "26%"}, "mean bond length": {"bar": "missed, with an error in a change of 2.7% among films, against a bar of 2% and 22% for predicting no change", "least_change_taken_as_resolved": "4%"}, "mean coordination number": {"bar": "missed, with an error in a change of 13% (15% among films), against a bar of 10% and 69% for predicting no change", "least_change_taken_as_resolved": "17%"}}}, "atoms_in_the_cell": {"B": 2, "Ca": 11, "O": 62, "Si": 24}, "density_g_per_cm3": 2.607, "youngs_modulus_gpa": 54.472, "mean_coordination": 4.514, "mean_bond_length_angstrom": 1.899, "formation_energy_ev_per_atom": -3.082, "bulk_modulus_gpa": 35.32, "shear_modulus_gpa": 21.912, "failures": [], "structure_from_the_learned_potential": {"cubic_cell_side_angstrom": 11.079, "positions_angstrom": {"B": [[5.444, 7.266, 5.67], [5.032, 7.866, 3.186]], "Ca": [[8.942, 1.846, 9.662], [0.012, 6.57, 0.603], [2.799, 8.896, 4.595], [8.715, 3.665, 2.277], [2.685, 9.113, 0.988], [9.704, 1.836, 4.918], [4.23, 1.932, 5.149], [2.675, 4.049, 2.014], [5.574, 3.475, 0.015], [6.715, 1.113, 7.426], [9.689, 9.672, 7.123]], "O": [[8.329, 5.698, 7.963], [10.71, 6.322, 4.521], [1.099, 8.803, 3.239], [9.87, 2.936, 0.509], [9.77, 10.107, 2.955], [10.632, 0.611, 11.042], [5.797, 4.949, 7.854], [0.938, 10.255, 6.764], [7.02, 4.772, 1.321], [6.39, 1.213, 5.296], [2.61, 4.424, 10.481], [0.828, 0.526, 4.5], [8.839, 8.333, 4.679], [3.87, 6.195, 9.065], [5.977, 7.04, 2.64], [9.01, 10.822, 5.413], [6.621, 6.605, 5.616], [1.457, 2.444, 0.387], [4.109, 2.377, 1.249], [5.25, 0.916, 3.077], [1.226, 6.031, 9.042], [4.554, 1.78, 7.327], [0.951, 2.79, 8.975], [6.762, 9.777, 10.567], [2.719, 11.063, 8.255], [2.701, 0.263, 2.314], [4.702, 10.908, 0.695], [10.389, 7.399, 7.813], [4.661, 7.168, 6.786], [1.565, 6.706, 6.502], [0.599, 5.141, 2.233], [1.757, 8.473, 8.328], [9.373, 9.525, 10.635], [4.045, 8.527, 2.625], [8.323, 5.812, 3.811], [2.305, 6.984, 0.131], [9.556, 6.45, 10.206], [1.798, 4.963, 4.542], [0.264, 1.515, 2.353], [7.542, 3.103, 8.366], [10.157, 2.139, 7.224], [7.2, 10.316, 3.602], [4.966, 7.993, 4.635], [4.489, 5.114, 1.531], [8.183, 10.85, 8.606], [10.897, 10.308, 8.878], [7.941, 1.803, 3.269], [0.784, 4.223, 6.835], [3.407, 4.861, 6.724], [1.568, 10.101, 10.273], [6.746, 1.437, 10.832], [8.146, 8.25, 8.704], [3.441, 2.13, 9.659], [9.891, 7.585, 2.423], [7.531, 4.239, 5.935], [2.503, 2.443, 3.65], [10.381, 3.74, 4.03], [5.15, 0.156, 9.19], [1.665, 1.816, 6.593], [6.005, 4.708, 3.776], [0.228, 9.166, 0.904], [3.144, 10.994, 5.387]], "Si": [[1.444, 10.075, 8.541], [11.047, 1.917, 0.817], [9.415, 7.024, 3.891], [4.192, 0.913, 1.834], [0.543, 2.709, 7.389], [10.942, 10.135, 10.597], [2.11, 2.928, 10.077], [4.447, 5.777, 7.62], [0.922, 7.169, 7.926], [2.56, 6.001, 10.008], [9.082, 6.874, 8.788], [1.898, 5.148, 6.142], [5.902, 0.084, 10.659], [3.914, 1.015, 8.549], [5.871, 5.44, 2.227], [1.621, 1.2, 3.213], [7.11, 5.308, 4.789], [8.097, 9.611, 9.659], [10.827, 8.994, 2.449], [7.352, 4.47, 7.576], [6.758, 0.837, 3.781], [8.67, 9.918, 4.145], [1.693, 0.327, 5.905], [0.289, 4.97, 3.8]]}}, "structure_relaxed_by_dft": {"cubic_cell_side_angstrom": 11.068, "positions_angstrom": {"B": [[5.449, 7.265, 5.67], [5.04, 7.876, 3.177]], "Ca": [[8.978, 1.857, 9.61], [0.009, 6.559, 0.599], [2.805, 8.886, 4.591], [8.728, 3.654, 2.278], [2.684, 9.107, 0.98], [9.674, 1.842, 4.944], [4.224, 1.944, 5.142], [2.673, 4.056, 2.015], [5.58, 3.475, 0.014], [6.709, 1.097, 7.415], [9.671, 9.649, 7.111]], "O": [[8.331, 5.684, 7.931], [10.699, 6.311, 4.525], [1.098, 8.792, 3.249], [9.856, 2.935, 0.497], [9.758, 10.097, 2.95], [10.62, 0.609, 11.022], [5.797, 4.94, 7.843], [0.932, 10.238, 6.755], [7.014, 4.745, 1.349], [6.376, 1.21, 5.287], [2.61, 4.421, 10.485], [0.816, 0.533, 4.505], [8.828, 8.324, 4.668], [3.882, 6.19, 9.076], [5.988, 7.046, 2.629], [8.991, 10.812, 5.412], [6.63, 6.605, 5.616], [1.457, 2.436, 0.402], [4.097, 2.387, 1.241], [5.237, 0.921, 3.066], [1.24, 6.021, 9.025], [4.554, 1.788, 7.316], [0.954, 2.792, 8.977], [6.75, 9.754, 10.56], [2.709, 11.064, 8.234], [2.687, 0.27, 2.308], [4.684, 10.899, 0.686], [10.384, 7.383, 7.799], [4.667, 7.17, 6.792], [1.574, 6.71, 6.482], [0.588, 5.129, 2.231], [1.766, 8.463, 8.319], [9.368, 9.497, 10.627], [4.053, 8.543, 2.615], [8.314, 5.794, 3.803], [2.29, 6.98, 0.144], [9.551, 6.419, 10.188], [1.806, 4.957, 4.534], [0.243, 1.504, 2.354], [7.532, 3.086, 8.357], [10.135, 2.149, 7.243], [7.182, 10.302, 3.592], [4.962, 7.983, 4.63], [4.48, 5.132, 1.517], [8.18, 10.833, 8.602], [10.883, 10.293, 8.866], [7.93, 1.801, 3.261], [0.781, 4.232, 6.832], [3.408, 4.863, 6.729], [1.574, 10.093, 10.257], [6.728, 1.434, 10.82], [8.145, 8.231, 8.693], [3.445, 2.128, 9.652], [9.884, 7.571, 2.417], [7.516, 4.217, 5.92], [2.492, 2.447, 3.646], [10.376, 3.724, 4.044], [5.141, 0.142, 9.171], [1.649, 1.82, 6.591], [5.961, 4.726, 3.786], [0.235, 9.161, 0.906], [3.139, 10.988, 5.376]], "Si": [[1.445, 10.064, 8.526], [11.029, 1.909, 0.817], [9.404, 7.01, 3.886], [4.176, 0.919, 1.825], [0.538, 2.721, 7.393], [10.934, 10.12, 10.584], [2.114, 2.923, 10.081], [4.453, 5.78, 7.625], [0.932, 7.161, 7.911], [2.564, 5.998, 10.008], [9.079, 6.853, 8.768], [1.905, 5.147, 6.137], [5.891, 0.075, 10.642], [3.911, 1.017, 8.535], [5.859, 5.445, 2.228], [1.604, 1.201, 3.213], [7.097, 5.3, 4.786], [8.09, 9.59, 9.653], [10.818, 8.985, 2.449], [7.347, 4.454, 7.563], [6.742, 0.836, 3.771], [8.656, 9.909, 4.138], [1.687, 0.329, 5.905], [0.29, 4.959, 3.803]]}}, "run_times": ["melt and quench on the learned potential PET-MAD-S 1.6 (with VASP's single points, to correct its pressure), 6 runs (99 to 102 atoms): 5,075 to 7,399 s each on 4 vCPUs (AMD EPYC, Intel Xeon).", "r²SCAN+rVV10 relaxation in VASP, 6 runs (99 to 102 atoms): 277 to 1,961 s each on 16 vCPUs (AMD EPYC, Intel Xeon).", "r²SCAN response to a field in VASP, 4 runs (99 to 102 atoms): 780 to 2,984 s each on 16 vCPUs (AMD EPYC, Intel Xeon).", "r²SCAN+rVV10 force constants in VASP, 4 runs (99 to 102 atoms): 518 to 1,382 s each on 16 vCPUs (AMD EPYC, Intel Xeon).", "r²SCAN+rVV10 elastic constants in VASP, 6 runs (99 to 102 atoms): 685 to 1,883 s each on 16 vCPUs (AMD EPYC, Intel Xeon).", "HSE06 levels in VASP, 4 runs (99 to 102 atoms): 203 to 298 s each on 16 vCPUs (AMD EPYC).", "r²SCAN optical spectrum in VASP, 4 runs (99 to 102 atoms): 690 to 926 s each on 16 vCPUs (AMD EPYC)."]}